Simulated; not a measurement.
{"formula": "Mg2SiSe4", "space_group": "I-42m", "property": "large polarons", "method": {"name": "r²SCAN+rVV10, by Fröhlich's model and Feynman's solution of it, from the band masses, the Born charges and the vibrations at Γ, with the response to a field in r²SCAN", "program": "dft", "known_error": "In our tests on six simple semiconductors and halides, the electrons' coupling lay within 20% of the value that follows from measurements in five (listed by Devreese, arXiv:cond-mat/0004497) and was half of it in CuCl (whose measured phonon we took from memory), and holes, edges of d or f bands and compounds of Pb, Bi or Po weren't tested."}, "notes": ["Spin–orbit coupling is left out. Where an edge is made of the levels of Se, other than s levels, it can change that carrier's mass severalfold, and the other values change with the mass.", "Masses are in electron masses, at the polar phonons' energy from each band edge, and α is the Fröhlich coupling. The model leaves out short-range forces, which can trap a carrier whatever its α.", "Here k is in the reciprocal vectors of the cell that is given.", "The remaining notes are on the crystal's structure and ground state.", "The gap in r²SCAN+rVV10 is typically 20 to 30% too narrow, by our tests."], "caution": "The crystal's structure or ground state is in some doubt; see the notes after the results.", "structure": {"cell": {"a": 6.131, "c": 9.887}, "sites": [["Mg", "4d", 0, 0.5, 0.25], ["Si", "2a", 0, 0, 0], ["Se", "8i", 0.2298, 0.2298, 0.1111]], "relaxed_in": "r²SCAN+rVV10", "starting_structure": "a calculated one from the Alexandria database"}, "values": {"electron_frohlich_coupling": 1.47, "electron_polaron_binding_meV": 54, "electron_polaron_mass_m_e": 1.2, "hole_frohlich_coupling": null, "hole_polaron_binding_meV": null, "hole_polaron_mass_m_e": null, "mean_longitudinal_polar_phonon_meV": 36}, "ground_state": {"method": "r²SCAN+rVV10", "program": "dft", "energy_above_hull_meV_per_atom": 53, "magnetic_order": "none"}, "notes_on_the_results": {"notes": ["ε∞ is 4.62 and ε₀ is 7.07, and 1/ε∞ − 1/ε₀, as a mean over directions, is 0.0749. The longitudinal polar modes that screen most lie between 17 and 57 meV. One mean stands for them only roughly.", "Electrons, at the zone-boundary point k = (0, 0, 1): the conductivity mass is 0.90, and α uses ⟨√m⟩² = 0.95. Summed over the polar modes, α is 1.47, and with a mean phonon of 36 meV the length √(ħ/2mω) is 10.6 Å. The polaron is bound by 54.0 meV, and its mass is 1.2. Another valley at Γ, 0.09 eV further from the gap, is left out.", "Holes, at the zone-boundary point k = (0.5, 0.5, 0): the conductivity mass is 0.98, and α uses ⟨√m⟩² = 0.98. Summed over the polar modes, α is 1.49, and with a mean phonon of 36 meV the length √(ħ/2mω) is 10.4 Å. The polaron is bound by 55.0 meV, and its mass is 1.3. None of these numbers for the holes counts as a value, since in r²SCAN+rVV10 another valley at a point near k = (0.54, 0, 0), or a flat stretch of the band, lies within 0.05 eV of their edge, and the model leaves that out.", "The remaining notes are on the crystal's structure and ground state.", "The crystal lies 53 meV per atom above another structure of this formula, one from the Materials Project in space group Pnma."]}, "run_times": {"this_property": ["r²SCAN+rVV10 finite-difference Γ-point phonons with their ground state (7 atoms, 75 k-points): 21 s on 16 vCPUs (AMD EPYC).", "r²SCAN DFPT permittivity and Born charges with their ground state (7 atoms, 75 k-points, further k-points of its own for the field's response): 20 s on 4 vCPUs (Intel Xeon).", "r²SCAN+rVV10 single point with band energies, 6 runs (7 atoms, 75 k-points): from 3 s (bands at 3 k-points) to 7 s (bands at 49 k-points) on 4 vCPUs (AMD EPYC), summing to 27 s.", "Together these used 8.7 vCPU-minutes."]}}